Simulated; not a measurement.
{"formula": "YbS2", "space_group": "P-1", "property": "relaxed structure and formation energy", "method": {"name": "r²SCAN", "program": "our DFT code", "known_error": "On compounds other than oxides and halides in our tests, it missed measured formation enthalpies by 0.06 eV per atom and volumes by 1.6% on average."}, "notes": ["A learned potential took the relaxation's first steps, and DFT finished it. No distortion of lower symmetry was looked for, except any that an order of spins or orbitals brings, so the crystal may be unstable against one.", "The values with spin–orbit coupling rest on a further run, with no atom moved and the spins started along c. All the others leave it out. In our tests on six compounds, our DFT code and VASP differed by 0.01 eV per atom on average in the coupling's effect on the formation energy.", "The hull is built from a list of measured and predicted phases of these elements, in the same method. Most of those were relaxed by a learned potential and then loosely by DFT, which in a few left the potential's cell as it was.", "The states at the Fermi level are averaged over about 0.1 eV.", "A label such as Yb1 counts that element's sites, in the structure's order.", "The formation energy is relative to fcc Yb and orthorhombic S₈.", "r²SCAN binds trivalent Yb too weakly, by about 0.6 eV for each Yb atom beyond its usual error, and divalent YbCl₂ by 0.4, in our tests against measurement. It also puts Yb's filled 4f levels too high, which narrows the gap of a compound of divalent Yb or closes it.", "r²SCAN can give a metal moments that are too large, or that the real one lacks, and can choose the wrong order."], "caution": "Some of these results are doubtful; see the notes after them.", "structure": {"cell": {"a": 7.78, "b": 8.106, "c": 9.097, "alpha": 70.22, "beta": 85.54, "gamma": 70.67}, "sites": [["Yb", "2i", 0.0579, 0.4777, 0.2841], ["Yb", "2i", 0.0689, 0.9612, 0.7816], ["Yb", "2i", 0.4367, 0.777, 0.4744], ["Yb", "2i", 0.4408, 0.2869, 0.9663], ["S", "2i", 0.1081, 0.5633, 0.9551], ["S", "2i", 0.1247, 0.0893, 0.4384], ["S", "2i", 0.2439, 0.0136, 0.0098], ["S", "2i", 0.2451, 0.5133, 0.5105], ["S", "2i", 0.2511, 0.7404, 0.2432], ["S", "2i", 0.2608, 0.2302, 0.7431], ["S", "2i", 0.3627, 0.1684, 0.3161], ["S", "2i", 0.3885, 0.6735, 0.7995]], "relaxed_in": "r²SCAN", "before_relaxation": {"source": "a calculated one from the Materials Project", "space_group": "C2/c", "cell": {"a": 8.74, "b": 4.324, "c": 7.975, "beta": 119.68}, "sites": [["Yb", "4e", 0, 0.1341, 0.25], ["S", "8f", 0.1588, 0.3701, 0.0284]]}}, "values": {"formation_energy_eV_per_atom": -1.648, "energy_above_hull_meV_per_atom": 92, "cohesive_energy_eV_per_atom": 4.29, "band_gap_eV": 0.0, "states_at_fermi_level_per_eV_per_atom": 1.29, "unenhanced_sommerfeld_coefficient_mJ_per_K2_per_mol_of_atoms": 3.04, "density_g_per_cm3": 6.19, "volume_Å3_per_atom": 21.21, "magnetic_order": "ferromagnetic", "kind_of_order_is_decided_in_this_method": true, "net_moment_μB_per_formula_unit": 0.48, "formation_energy_with_spin_orbit_eV_per_atom": -1.661, "band_gap_with_spin_orbit_eV": 0.0, "states_at_fermi_level_with_spin_orbit_per_eV_per_atom": 1.34, "dimensions_of_bonding": 3, "is_polar": false, "nearest_neighbours_Å": {"S–S": 2.22, "Yb–S": 2.75}, "neighbours": {"Yb1 and Yb3": "8 S at 2.76 to 2.95 Å", "Yb2 and Yb4": "8 S at 2.75 to 3.07 Å", "S1 and S7": "2 S (1 at 2.22 to 2.25 and 1 at 2.63 to 2.74 Å) and 4 Yb at 2.77 to 3.07 Å", "S2": "1 S at 2.25 Å and 4 Yb (2 at 2.81, 1 at 2.86 and 1 at 2.98 Å)", "S3, S4, S5, S6 and S8": "2 S at 2.48 to 2.74 Å and 4 Yb at 2.75 to 3.00 Å"}, "lowest_mixture_of_other_formulas": [{"formula": "Yb8S11", "space_group": "Cmcm", "share_of_atoms": 0.792, "formation_energy_eV_per_atom": -2.197, "structure_is_by_analogy": true}, {"formula": "S", "share_of_atoms": 0.208}], "energy_above_that_mixture_meV_per_atom": 92}, "measured": ["Measured on YbS2 (P4/nmm): volume 19.06 Å³/atom (diffraction)."], "notes_on_the_results": {"notes": ["The crystal's relaxation began in space group C2/c with 6 atoms in the primitive cell, and didn't keep that symmetry.", "Through its 8 S, each Yb shares edges with 10 Yb, and corners with 4 Yb.", "Another structure of this formula, one built by analogy with a form of LaS₂, in space group Pnma, lies 39 meV per atom below the crystal. That structure has a formation energy of −1.686 eV per atom and 20.0 Å³ per atom, and is listed with 24 atoms in its primitive cell. On its own mesh of k-points, that structure's gap is zero in r²SCAN (a full calculation may find another magnetic order, and a gap that differs by about 1 eV).", "Another structure of this formula, one from the Materials Project in space group I4/mcm, lies 49 meV per atom above the crystal.", "With an open 4f shell on Yb, the crystal may really have a gap: in our tests r²SCAN left none in NaYbS₂, to which HSE06 gave 2.2 eV."]}, "run_times": {"relaxation_and_ground_state": ["Our DFT code, r²SCAN single point, 6 runs (6 atoms): from 8 s (240 k-points, light settings) to 1.7 min (240 k-points, spin-polarised, light settings) on 4 vCPUs (AMD EPYC), summing to 4.1 min.", "Our DFT code, r²SCAN single point, 7 runs (spin-polarised, light settings): from 14 s (12 atoms, 120 k-points) to 3.2 min (24 atoms, 96 k-points) on 16 vCPUs (AMD EPYC), summing to 6.3 min.", "Our DFT code, r²SCAN single point, 3 runs (24 atoms, spin-polarised): from 10 min (96 k-points, light settings) to 51 min (192 k-points) on 32 vCPUs, summing to 79 min.", "Our DFT code, r²SCAN relaxation, 11 runs: from 19 s (6 atoms, 324 k-points, 4 steps) to 85 min (24 atoms, 192 k-points, spin-polarised, 18 steps) on 16 vCPUs (AMD EPYC), summing to 1.8 h.", "Our DFT code, r²SCAN relaxation, 2 runs (24 atoms, spin-polarised): 14 min (80 k-points, 10 steps) and 84 min (192 k-points, 4 steps) on 32 vCPUs.", "Our DFT code, r²SCAN single point, with its SCF unconverged, 2 runs (24 atoms, spin-polarised): 10 min (96 k-points, light settings) and 11 min (192 k-points) on 16 vCPUs (AMD EPYC).", "Our DFT code, r²SCAN relaxation, with its SCF unconverged (24 atoms, 192 k-points, spin-polarised): 13 min on 16 vCPUs (AMD EPYC).", "Our DFT code, r²SCAN single point with band energies, 2 runs (24 atoms, 192 k-points, bands at 129 k-points, spin-polarised): 10 to 12 min each on 16 vCPUs (AMD EPYC).", "Our DFT code, r²SCAN single point with density of states (24 atoms, 48 k-points, 384-point k-mesh for the density of states, spin-polarised): 9.8 min on 16 vCPUs (AMD EPYC).", "Our DFT code, r²SCAN+SOC single point with density of states (24 atoms, 48 k-points, 384-point k-mesh for the density of states): 41 min on 16 vCPUs (AMD EPYC).", "Together these used 154 vCPU-hours."]}}